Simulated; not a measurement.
{"formula": "Ba3Te2Se", "space_group": "P-3m1", "property": "band gap", "method": {"name": "HSE06, without phonons or spin–orbit coupling, but for the values that name the coupling", "program": "dft", "known_error": "In our tests on 150 semiconductors to which it gave 1 to 4 eV, HSE06 missed the measured gap by 0.3 eV on average, and was up to about 1 eV too narrow in ionic ones."}, "notes": ["The change that spin–orbit coupling makes to the gap is from HSE06 made self-consistent with it.", "In our tests on 16 gaps under 4 eV, HSE06 with the coupling was 0.2 eV narrower than measured on average, and it can be 1 eV narrower in an ionic crystal."], "structure": {"cell": {"a": 4.859, "c": 11.935}, "sites": [["Ba", "1a", 0, 0, 0], ["Ba", "2d", "1/3", "2/3", 0.3464], ["Te", "2d", "1/3", "2/3", 0.8269], ["Se", "1b", 0, 0, 0.5]], "relaxed_in": "r²SCAN+rVV10", "starting_structure": "a calculated one from the Open Quantum Materials Database"}, "values": {"band_gap_eV": 2.34, "gap_type": "indirect", "valence_top_at": "Γ", "conduction_bottom_at": "M", "least_direct_gap_eV": 2.71, "least_direct_gap_at": "M", "band_gap_with_spin_orbit_eV": 2.06, "least_direct_gap_with_spin_orbit_eV": 2.48}, "ground_state": {"method": "r²SCAN+rVV10", "program": "dft", "energy_above_hull_meV_per_atom": 11, "band_gap_eV": 1.93, "band_gap_with_spin_orbit_eV": 1.68, "magnetic_order": "none"}, "run_times": {"this_property": ["HSE06 single point with band energies (6 atoms, 50 k-points, bands at 2 k-points): 16 s on 16 vCPUs (AMD EPYC).", "HSE06 single point (6 atoms, 36 k-points): 11 s on 16 vCPUs (AMD EPYC).", "HSE06+SOC single point (6 atoms, 36 k-points): 64 s on 16 vCPUs (AMD EPYC).", "Together these used 24 vCPU-minutes."]}}